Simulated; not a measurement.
{"formula": "La8O8Te3Se", "space_group": "P4/mmm", "property": "band gap", "method": {"name": "HSE06, without phonons or spin–orbit coupling, but for the values that name the coupling", "program": "dft", "known_error": "In our tests on 150 semiconductors to which it gave 1 to 4 eV, HSE06 missed the measured gap by 0.3 eV on average, and was up to about 1 eV too narrow in ionic ones."}, "notes": ["Whether the gap is direct is left open, since the calculated cell is nearly 4 copies of a smaller one, whose bands it folds together.", "The change that spin–orbit coupling makes to the gap is from HSE06 made self-consistent with it.", "In our tests on 16 gaps under 4 eV, HSE06 with the coupling was 0.2 eV narrower than measured on average, and it can be 1 eV narrower in an ionic crystal."], "structure": {"cell": {"a": 4.105, "c": 26.143}, "sites": [["La", "2g", 0, 0, 0.1727], ["La", "2g", 0, 0, 0.3331], ["La", "2h", 0.5, 0.5, 0.0802], ["La", "2h", 0.5, 0.5, 0.4254], ["O", "4i", 0, 0.5, 0.1264], ["O", "4i", 0, 0.5, 0.3793], ["Te", "1a", 0, 0, 0], ["Te", "2h", 0.5, 0.5, 0.2529], ["Se", "1b", 0, 0, 0.5]], "relaxed_in": "r²SCAN", "starting_structure": "a calculated one from the Materials Project"}, "values": {"band_gap_eV": 2.74, "gap_type": null, "least_direct_gap_eV": null, "band_gap_with_spin_orbit_eV": 2.55}, "ground_state": {"method": "r²SCAN", "program": "dft", "energy_above_hull_meV_per_atom": 4, "band_gap_eV": 2.39, "band_gap_with_spin_orbit_eV": 2.19, "magnetic_order": "none"}, "run_times": {"this_property": ["HSE06 single point with band energies, 2 runs (20 atoms): 28 s (16 k-points, bands at 1 k-point) and 44 s (32 k-points, bands at 5 k-points) on 16 vCPUs (AMD EPYC).", "HSE06+SOC single point with band energies (20 atoms, 16 k-points, bands at 1 k-point): 3.2 min on 32 vCPUs (AMD EPYC).", "Together these used 2.0 vCPU-hours."]}}